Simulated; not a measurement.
{"formula": "In2Ga4Sn3", "space_group": "C2/m", "property": "orbital make-up of the electronic states", "method": {"name": "r²SCAN, with Löwdin's projections of the states", "program": "our DFT code", "known_error": "In our tests on 61 crystals, our DFT code and VASP agreed within 0.05 eV on a centre and 1 point on a share nine times in ten, but another choice of orbitals often changes a share by 10 to 60% of itself, and typically moves a centre by 0.1 eV, or by 0.3 for an early metal's d and 0.7 for a metal's p."}, "notes": ["Our DFT code projects the states on free atoms' orbitals, made orthogonal by Löwdin's method, and our own script averages over energy, so counts and shares are approximate.", "A shell's centre is the mean energy of the middle 80% of its filled states, over all its element's atoms, and its marks are the means around their 10% and 90% points. Its count includes its share of the bonds, so a formally empty shell has one too.", "Energies are from the Fermi level, and states are counted down to −17 eV. A shell may have gaps between its marks, so its centre is a mean and needn't be a level. Weight in a distant band can pull a mark far out, and the centre too.", "Densities of states are of both spins, and are converged to about 5%, except beside narrow peaks and in dips. Those at the Fermi level are averaged over about 0.1 eV, so beside a steep edge they take in its tail.", "The rest of the states lies in shells that aren't named, such as most elements' outer s, or in no orbital, as between the atoms.", "These states are calculated without spin–orbit coupling, which would split In 5p and Sn 5p.", "The remaining notes are on the crystal's structure and ground state.", "r²SCAN puts grey tin, the reference for Sn, about 0.1 eV per atom too far below white tin, the metal (against the real difference in Mehl et al., arXiv:2010.07168). So a metal's formation energy can be about 0.1 eV too high for each Sn atom, as our fit to measured intermetallics also finds, with a wide scatter. That changes its energy above the hull only where elemental Sn is a competing phase."], "caution": "The crystal's structure or ground state is in some doubt; see the notes after the results.", "values": {"filled_shells": {"In 5s": {"electrons_per_atom": 1.3, "centre_eV": -4.75, "lower_mark_eV": -8.6, "upper_mark_eV": -1.2}, "In 5p": {"electrons_per_atom": 1.7, "centre_eV": -3.77, "lower_mark_eV": -8.9, "upper_mark_eV": -0.6}, "Ga 4s": {"electrons_per_atom": 1.2, "centre_eV": -5.89, "lower_mark_eV": -9.8, "upper_mark_eV": -1.7}, "Ga 4p": {"electrons_per_atom": 2.0, "centre_eV": -3.83, "lower_mark_eV": -8.8, "upper_mark_eV": -0.6}, "Sn 5s": {"electrons_per_atom": 1.5, "centre_eV": -6.68, "lower_mark_eV": -9.9, "upper_mark_eV": -2.1}, "Sn 5p": {"electrons_per_atom": 2.3, "centre_eV": -3.06, "lower_mark_eV": -7.8, "upper_mark_eV": -0.5}}, "states_at_the_fermi_level_per_eV_per_atom": 0.43, "mean_states_per_eV_per_atom_in_ranges_from_the_fermi_level": {"−1.5 to 0 eV": 0.45, "−0.3 to 0 eV": 0.47, "0 to 0.3 eV": 0.43, "0 to 1.5 eV": 0.45}, "shares_at_the_fermi_level_percent": {"Ga 4p": 33, "Sn 5p": 31, "In 5p": 14, "Ga 4s": 8, "In 5s": 6, "Sn 5s": 6, "the rest": 2}, "states_at_the_fermi_level_per_eV_per_atom_of_its_element": {"In 5s": 0.12, "In 5p": 0.26, "Ga 4s": 0.073, "Ga 4p": 0.32, "Sn 5s": 0.074, "Sn 5p": 0.4}}, "structure": {"cell": {"a": 12.852, "b": 3.912, "c": 8.668, "beta": 78.39}, "sites": [["In", "4i", 0.3067, 0, 0.125], ["Ga", "4i", -0.0046, 0, 0.6579], ["Ga", "4i", 0.3688, 0, 0.7876], ["Sn", "2a", 0, 0, 0], ["Sn", "4i", 0.3446, 0, 0.4645]], "relaxed_in": "r²SCAN", "starting_structure": "a calculated one from the Alexandria database"}, "ground_state": {"method": "r²SCAN", "program": "our DFT code", "energy_above_hull_meV_per_atom": 123, "magnetic_order": "none"}, "notes_on_the_results": {"notes": ["Within 1.5 eV of the Fermi level the density of states, per eV and atom and averaged over about 0.1 eV, is highest (0.50) at +1.00 eV. Within 1.5 eV of the Fermi level it is lowest (0.42) at +1.30 eV.", "The remaining notes are on the crystal's structure and ground state.", "The crystal's relaxation moved far from the starting structure."]}, "run_times": {"this_property": ["Our DFT code, r²SCAN single point with density of states (9 atoms, 500 k-points, 2,592-point k-mesh for the density of states): 72 s on 16 vCPUs (AMD EPYC)."]}}